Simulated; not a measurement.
{"formula": "CaNi2O4", "space_group": "P-1", "property": "Bader charges", "method": {"name": "r²SCAN+U (U = 2.4 eV on Ni), with Bader's analysis of the density", "program": "our DFT code", "known_error": "In our tests on over 100 crystals, our DFT code's and VASP's mean charges of an element differed by 0.01 e in the median, and by about 0.3 e at most, in perchlorates, where our DFT code's match a calculation with all the electrons."}, "notes": ["Sites are numbered by element in the order of the structure's list, and are given only where an element's atoms differ by 0.05 e or more.", "A Bader charge is not an oxidation state: in a salt it's usually smaller, and in an alloy it also counts how the atoms share the space.", "Our own script averages the atoms' charges, and gives any maximum of the density on a bond between two like atoms of a non-metal or metalloid to those atoms.", "The remaining notes are on the crystal's structure and ground state.", "In our tests on oxides, the gap in r²SCAN with a U missed measured ones by 0.5 eV on average, and was about as often too wide as too narrow.", "r²SCAN+U can choose the wrong magnetic order, or give one to a crystal that really has none.", "With a U, an order of the d orbitals can distort a crystal far more than it really does."], "caution": "The crystal's structure or ground state is in some doubt; see the notes after the results.", "values": {"mean_charges_e": {"Ca": 1.59, "Ni": 1.43, "O": -1.11}, "charges_of_unlike_sites_e": {"O1": -1.07, "O2": -1.16}, "mean_basin_volumes_Å3": {"Ca": 11.7, "Ni": 7.8, "O": 13.0}}, "structure": {"cell": {"a": 3.089, "b": 4.858, "c": 5.517, "alpha": 97.78, "beta": 103.22, "gamma": 94.36}, "sites": [["Ca", "1a", 0, 0, 0], ["Ni", "2i", 0.2543, 0.7446, 0.4971], ["O", "2i", 0.1281, 0.3865, 0.3118], ["O", "2i", 0.3793, 0.0999, 0.7013]], "relaxed_in": "r²SCAN+U (U = 2.4 eV on Ni)", "starting_structure": "a calculated one from the Alexandria database"}, "ground_state": {"method": "r²SCAN+U", "program": "our DFT code", "energy_above_hull_meV_per_atom": 52, "magnetic_order": "antiferromagnetic"}, "notes_on_the_results": {"notes": ["The remaining notes are on the crystal's structure and ground state.", "The crystal's relaxation began in space group C2/m with 7 atoms in the primitive cell, and didn't keep that symmetry.", "Another structure of this formula, one from the Materials Project in space group Pnma, lies 42 meV per atom below the crystal."]}, "run_times": {"this_property": ["Our DFT code, r²SCAN+U single point with Bader charges (14 atoms, 576 k-points, spin-polarised): 88 s on 16 vCPUs (AMD EPYC)."]}}